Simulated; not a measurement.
{"formula": "SrMgAu2Zn2", "space_group": "P-3m1", "property": "orbital make-up of the electronic states", "method": {"name": "r²SCAN, with Löwdin's projections of the states", "program": "our DFT code", "known_error": "In our tests on 61 crystals, our DFT code and VASP agreed within 0.05 eV on a centre and 1 point on a share nine times in ten, but another choice of orbitals often changes a share by 10 to 60% of itself, and typically moves a centre by 0.1 eV, or by 0.3 for an early metal's d and 0.7 for a metal's p."}, "notes": ["Our DFT code projects the states on free atoms' orbitals, made orthogonal by Löwdin's method, and our own script averages over energy, so counts and shares are approximate.", "A shell's centre is the mean energy of the middle 80% of its filled states, over all its element's atoms, and its marks are the means around their 10% and 90% points. Its count includes its share of the bonds, so a formally empty shell has one too.", "In our tests against measurement (in arXiv:1505.05245 and arXiv:2007.11150), r²SCAN put the d states of Zn and Cd 1.6 to 3.2 eV too high.", "Energies are from the Fermi level, and states are counted down to −12 eV, or −17 for Zn 3d. A shell may have gaps between its marks, so its centre is a mean and needn't be a level. Weight in a distant band can pull a mark far out, and the centre too.", "Densities of states are of both spins, and are converged to about 5%, except beside narrow peaks and in dips. Those at the Fermi level are averaged over about 0.1 eV, so beside a steep edge they take in its tail.", "The empty d shell of Sr is projected on for the shares, and not for the counts.", "The d shell of Sr is wide enough to take in part of the neighbours' states, so its weight at the Fermi level can be too high.", "These states are calculated without spin–orbit coupling, which would split Au 5d."], "caution": "Some of these results are doubtful; see the notes after them.", "structure": {"cell": {"a": 4.485, "c": 7.256}, "sites": [["Sr", "1a", 0, 0, 0], ["Mg", "1b", 0, 0, 0.5], ["Au", "2d", "1/3", "2/3", 0.3045], ["Zn", "2d", "1/3", "2/3", 0.687]], "relaxed_in": "r²SCAN", "starting_structure": "a calculated one from the Alexandria database"}, "values": {"filled_shells": {"Au 5d": {"electrons_per_atom": 9.8, "centre_eV": -4.91, "lower_mark_eV": -6.3, "upper_mark_eV": -4.2}, "Zn 3d": {"electrons_per_atom": 10.0, "centre_eV": -7.54, "lower_mark_eV": -7.7, "upper_mark_eV": -6.8}}, "states_at_the_fermi_level_per_eV_per_atom": 0.41, "mean_states_per_eV_per_atom_in_ranges_from_the_fermi_level": {"−1.5 to 0 eV": 0.33, "−0.3 to 0 eV": 0.39, "0 to 0.3 eV": 0.38, "0 to 1.5 eV": 0.38}, "shares_at_the_fermi_level_percent": {"Sr 4d": 23, "Au 5d": 4, "the rest": 72}, "states_at_the_fermi_level_per_eV_per_atom_of_its_element": {"Sr 4d": 0.56, "Au 5d": 0.055, "Zn 3d": 0.005}}, "ground_state": {"method": "r²SCAN", "program": "our DFT code", "energy_above_hull_meV_per_atom": 0, "magnetic_order": "none"}, "notes_on_the_results": {"notes": ["Within 1.5 eV of the Fermi level the density of states, per eV and atom and averaged over about 0.1 eV, is highest (0.41) at the Fermi level. Within 1.5 eV of the Fermi level it is lowest (0.24) at the lower end of that range.", "The rest of the states lies in shells that aren't named, such as most elements' outer s, or in no orbital, as between the atoms. At the Fermi level it is so large that the named shells are a poor description. Most metals' empty p shells aren't projected on, so their neighbours' counts and shares take in part of that weight."]}, "run_times": {"this_property": ["Our DFT code, r²SCAN single point with density of states, 2 runs (6 atoms, 405 k-points, 2,601-point k-mesh for the density of states): 8 to 12 s each on 16 vCPUs (AMD EPYC).", "Of these, the runs added for the analysis of the shells (methods run: r²SCAN) used 2.1 vCPU-minutes.", "Of these, the runs added for the analysis of the Fermi level (methods run: r²SCAN) used 3.2 vCPU-minutes.", "A calculation may also rest on runs that weren't added for it."]}}